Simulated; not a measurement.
{"formula": "Sr2PdCu4Sb3", "space_group": "P-4m2", "property": "plasma frequency and Fermi velocity", "method": {"name": "r²SCAN", "program": "The DFT code and BoltzTraP2 26.3.1", "known_error": "In our tests on 28 metals, its plasma frequencies missed the measured ones by 13% in the median and were mostly too high, most of all in the magnets Fe and FeSn, at 1.7 and 2.6 times the measured."}, "notes": ["BoltzTraP2 interpolated the bands from 252 irreducible k-points. The sums over the Fermi surface are at 300 K, without spin–orbit coupling. The plasma frequency is Drude's, unscreened. All electrons are taken to have one mean free path λ, which isn't calculated. Correlations that make electrons heavier are left out."], "structure": {"cell": {"a": 4.428, "c": 10.719}, "sites": [["Sr", "2g", 0, 0.5, 0.2471], ["Pd", "1a", 0, 0, 0], ["Cu", "1c", 0.5, 0.5, 0.5], ["Cu", "1d", 0, 0, 0.5], ["Cu", "2g", 0, 0.5, 0.8734], ["Sb", "1b", 0.5, 0.5, 0], ["Sb", "2g", 0, 0.5, 0.634]], "relaxed_in": "r²SCAN", "starting_structure": "a calculated one from the Alexandria database"}, "values": {"plasma_frequency_eV": 3.52, "rms_fermi_velocity_1e5_m_per_s": 6.47, "resistivity_times_mean_free_path_1e-16_ohm_m2": 27.5, "lowest_plasma_frequency_eV": 1.85, "highest_plasma_frequency_eV": 4.11, "resistivity_times_mean_free_path_along_best_axis_1e-16_ohm_m2": 21.1, "resistivity_times_mean_free_path_along_worst_axis_1e-16_ohm_m2": 71.7}, "ground_state": {"method": "r²SCAN", "program": "dft", "energy_above_hull_meV_per_atom": 65, "magnetic_order": "none"}, "notes_on_the_results": {"notes": ["The plasma frequency is 4.11 eV in the ab plane and 1.85 along c, with a root mean square of 3.52. On their own k-mesh, these sums have 0.24 states per eV and atom at the Fermi level.", "The resistivity times λ is 21.1 × 10⁻¹⁶ Ω m² in the ab plane and 71.7 along c, with a harmonic mean of 27.5."]}, "run_times": {"this_property": ["r²SCAN single point with band energies (10 atoms, 256 k-points, bands at 50 k-points): 54 s on 4 vCPUs (Intel Xeon).", "r²SCAN single point with band energies, 4 runs (10 atoms, 256 k-points): from 17 s (bands at 252 k-points) to 34 s (bands at 320 k-points) on 16 vCPUs, summing to 99 s.", "BoltzTraP2, band interpolation and Boltzmann transport, 3 runs (10 atoms, 4 bands): from 4 s (252 irreducible k-points) to 7 s (105 irreducible k-points) on 4 vCPUs (AMD EPYC), summing to 17 s.", "Together these used 31 vCPU-minutes."]}}